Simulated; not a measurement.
{"formula": "CaAgFeF6", "space_group": "P4_2nm", "property": "lattice thermal conductivity", "of": {"temperature_K": 300}, "method": {"name": "the phonons' Boltzmann equation by relaxation times, with three-phonon and isotope scattering but none by spins, and wave-like tunnelling between branches, on forces from r²SCAN+U", "program": "The DFT code and phono3py 4.13, with our own scripts for the force constants", "known_error": "In our tests near 300 K, some in PBEsol, crystals that were too anharmonic for this method or had imaginary modes came out at 0.3 to 4 times the measured value."}, "notes": ["The crystal is taken as perfectly ordered, and any mixing of its elements on one kind of site, as in a solid solution, would usually lower the conductivity, and greatly if their masses differ widely.", "The forces are those of the antiferromagnetic state that was calculated, at 0 K. Heat that the spins carry is left out, and so is their scattering of phonons. That scattering would lower the lattice's part, above all where the spins are disordered. In our test at 300 K, MnF₂, MnO and MnTe, and NiO and Fe₂O₃ with a U, came out at 0.7 to 1.4 times their measured conductivities, but Cr₂O₃ at 3.4 times.", "An element's sites are numbered in the order in which the structure lists them.", "The remaining notes are on the crystal's structure and ground state.", "In our tests on five chlorides and bromides, the gap in r²SCAN with a U was up to 1.5 eV too narrow. We have tested no fluoride, whose gap may be several eV too narrow.", "r²SCAN+U can choose the wrong magnetic order, or give one to a crystal that really has none."], "caution": "Some of these results are doubtful; see the notes after them.", "values": {"conductivity_W_per_m_K": null}, "structure": {"cell": {"a": 5.105, "c": 10.158}, "sites": [["Ag", "2a", 0, 0, 0], ["Ca", "2a", 0, 0, 0.3273], ["Fe", "2a", 0, 0, 0.6643], ["F", "4c", 0.1744, 0.1744, 0.5167], ["F", "4c", 0.1922, 0.1922, 0.799], ["F", "4c", 0.2317, 0.2317, 0.1763]], "relaxed_in": "r²SCAN+U (U = 2.5 eV on Fe)", "starting_structure": "a calculated one from the Alexandria database"}, "ground_state": {"method": "r²SCAN+U", "program": "dft", "energy_above_hull_meV_per_atom": 40, "magnetic_order": "antiferromagnetic"}, "notes_on_the_results": {"notes": ["The conductivity isn't settled, since the fitted force constants give imaginary phonons, among them one of 5i cm⁻¹ at M (in the Brillouin zone of P4_2nm), moving the atoms mostly perpendicular to c, with 58% of its kinetic energy on Ag and 32% on F (12% on F3 and 10% on F2), which may be the fit's error or a real instability.", "With the imaginary modes simply left out, phono3py gives 1.2 W/(m K) at 300 K, as a mean over directions, with principal values from 0.98 to 1.4. That is by relaxation times and tunnelling, and without four-phonon scattering. It may be far off, and counts as no value. In our test in DFT, five real crystals with modes of up to 110i cm⁻¹ came out at 0.3 to 1.9 times their measured conductivities.", "Its harmonic spectrum, by frozen waves, leaves it unsettled whether any mode is imaginary. The lowest came out at 9i cm⁻¹ at M."]}, "run_times": {"this_property": ["Drawing of randomly displaced supercells: 3 s on 4 vCPUs (AMD EPYC).", "r²SCAN+U single point, 44 runs (spin-polarised): from 27 s (144 atoms, 2 k-points) to 2.9 min (180 atoms, 6 k-points) on 16 vCPUs, summing to 42 min.", "PBEsol+U single point (36 atoms, 32 k-points, spin-polarised): 26 s on 4 vCPUs (AMD EPYC).", "PBEsol+U single point (36 atoms, 75 k-points, spin-polarised): 22 s on 16 vCPUs (AMD EPYC).", "PBEsol+U relaxation (36 atoms, 32 k-points, spin-polarised, 5 steps): 16 s on 16 vCPUs (Intel Xeon).", "PBEsol+U single point with band energies, 2 runs (36 atoms, 75 k-points, spin-polarised): 44 s (bands at 24 k-points) and 47 s (bands at 30 k-points) on 16 vCPUs (AMD EPYC).", "PBEsol+U DFPT permittivity and Born charges with their ground state (36 atoms, 75 k-points, further k-points of its own for the field's response, spin-polarised): 86 s on 16 vCPUs (AMD EPYC).", "phono3py, harmonic phonons, after a fit of force constants to given forces (18 atoms, 405 q-points): 54 s on 16 vCPUs (AMD EPYC).", "phono3py, phonon Boltzmann transport by relaxation times with three-phonon scattering, after a fit of force constants to given forces (18 atoms, 405 q-points): 89 s on 16 vCPUs (AMD EPYC).", "Together these used 13 vCPU-hours."]}}